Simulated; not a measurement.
{"formula": "LaTaON2", "space_group": "P2_1/c", "property": "orbital make-up of the electronic states", "method": {"name": "r²SCAN, with Löwdin's projections of the states", "program": "our DFT code", "known_error": "In our tests on 61 crystals, our DFT code and VASP agreed within 0.05 eV on a centre and 1 point on a share nine times in ten, but another choice of orbitals often changes a share by 10 to 60% of itself, and typically moves a centre by 0.1 eV, or by 0.3 for an early metal's d and 0.7 for a metal's p."}, "notes": ["Our DFT code projects the states on free atoms' orbitals, made orthogonal by Löwdin's method, and our own script averages over energy, so counts and shares are approximate.", "A shell's centre is the mean energy of the middle 80% of its filled states, over all its element's atoms, and its marks are the means around their 10% and 90% points. Its count includes its share of the bonds, so a formally empty shell has one too.", "What a shell has below the lowest energy that is counted, as in the 2s bands of N, O and F, is left out, so its count can be short.", "Energies are from the valence-band top, and states are counted down to −12 eV. A shell may have gaps between its marks, so its centre is a mean and needn't be a level. Weight in a distant band can pull a mark far out, and the centre too.", "The shares of the highest filled and the lowest empty state are means over any states that are degenerate with them. Those within 0.3 eV can differ, since a flatter band nearby can outweigh that state.", "The rest of the states lies in shells that aren't named, such as most elements' outer s, or in no orbital, as between the atoms. Most metals' empty p shells aren't projected on, so their neighbours' counts and shares take in part of that weight.", "The d shell of La is wide enough to take in part of the neighbours' states, so its weight in the filled states can be too high.", "The f shell of La is empty in the free atom, so its count is mixed in from other states, and its weight in the filled states depends much on the projection.", "r²SCAN puts the empty f levels of La too low, so their share of the lowest empty states can be too high.", "These states are calculated without spin–orbit coupling, which would split Ta 5d.", "The remaining notes are on the crystal's structure and ground state.", "The gap in r²SCAN is typically 20 to 30% too narrow, by our tests."], "values": {"filled_shells": {"La 5d": {"electrons_per_atom": 1.2, "centre_eV": -2.94, "lower_mark_eV": -4.8, "upper_mark_eV": -0.8}, "La 4f": {"electrons_per_atom": 0.2, "centre_eV": -1.84, "lower_mark_eV": -4.1, "upper_mark_eV": -0.4}, "Ta 5d": {"electrons_per_atom": 2.5, "centre_eV": -3.62, "lower_mark_eV": -5.3, "upper_mark_eV": -1.6}, "O 2p": {"electrons_per_atom": 4.9, "centre_eV": -3.53, "lower_mark_eV": -5.4, "upper_mark_eV": -1.3}, "N 2p": {"electrons_per_atom": 4.1, "centre_eV": -2.21, "lower_mark_eV": -4.4, "upper_mark_eV": -0.4}}, "shares_within_0.3_eV_of_the_valence_band_top_percent": {"N 2p": 79, "O 2p": 7, "La 5d": 6, "La 4f": 2, "Ta 5d": 2, "the rest": 3}, "shares_within_0.3_eV_of_the_conduction_band_bottom_percent": {"Ta 5d": 73, "N 2p": 9, "La 5d": 8, "La 4f": 5, "O 2p": 3, "the rest": 1}, "shares_of_the_highest_filled_state_percent": {"N 2p": 79, "La 5d": 9, "O 2p": 7, "Ta 5d": 2, "La 4f": 1, "the rest": 2}, "shares_of_the_lowest_empty_state_percent": {"Ta 5d": 71, "N 2p": 13, "La 5d": 9, "La 4f": 3, "O 2p": 2, "the rest": 1}}, "structure": {"cell": {"a": 5.694, "b": 5.665, "c": 8.179, "beta": 90.03}, "sites": [["La", "4e", 0.2417, 0.2493, 0], ["Ta", "4e", 0.2631, 0.7459, 0.7497], ["O", "4e", 0.0638, 0.0708, 0.7488], ["N", "4e", 0.2211, 0.747, 0.5001], ["N", "4e", 0.4482, 0.0469, 0.2513]], "relaxed_in": "r²SCAN", "starting_structure": "a calculated one from the Open Quantum Materials Database"}, "ground_state": {"method": "r²SCAN", "program": "our DFT code", "energy_above_hull_meV_per_atom": 0, "magnetic_order": "none"}, "notes_on_the_results": {"notes": ["The remaining notes are on the crystal's structure and ground state.", "The crystal's structure is within 0.1 Å of space group Pbcm."]}, "run_times": {"this_property": ["Our DFT code, r²SCAN single point with density of states (20 atoms, 75 k-points, 700-point k-mesh for the density of states): 42 s on 16 vCPUs (AMD EPYC)."]}}